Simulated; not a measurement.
{"material": "Pbcn Mo₂C(101) on P-6m2 MoP(10-11)", "family": "joints between two conductors", "design": {"substrate": "MoP", "film": "Mo2C", "fit": 1}, "method": "One abrupt interface between two stoichiometric slabs in vacuum, at 0 K, with the film strained to the substrate. Indices are on the axes of each space group's standard setting. Each crystal was relaxed beforehand in r²SCAN+rVV10 in VASP. The learned potential PET-MAD ranked its faces and endings, and with D3 chose the arrangement, and but for magnetic metals and some other magnets set the film's thinning and inner displacements and each slab's far face, which DFT holds as they are. r²SCAN+rVV10 in our DFT code (PAW, 480 eV, dipole correction) relaxed up to 6 Å on each side of the interface, and the same atoms of each slab alone, for up to three pairs of endings. The values are those of the pair with the highest work of separation less the cost of its two cuts, which is the potential's less what the bare slabs gain in DFT.", "check_against_measurements": {"summary": "The works were compared with published values for 30 pairs. The 6 pairs of solid elements, whose values rest on estimated surface energies, were 0.27 J/m² off (root mean square), but the 24 of a metal on a carbide, nitride or boride, mostly measured as liquid drops and then raised by 28% (the median by which the solid metals' calculated surface energies exceed their liquids' measured surface tensions), were 1.3 J/m² too high on average, and their differences hardly beat predicting none (1.15 against 1.26 J/m²). The work functions of 41 faces, nearly all of elements, were 0.31 eV off, and 0.11 eV too low on average. Works between other compounds, and the distance, are unchecked. About a fifth of the library was added after this comparison: most of its magnets, ordered alloys and semimetals, every crystal of over 24 atoms, and those with Pr, Nd or a noble gas.", "properties": {"work of separation": {"bar": "missed, with an error in a change of 1.18 J/m², against a bar of 0.45 and 1.44 for predicting no change", "least_change_taken_as_resolved": "1.45 J/m²"}, "contact potential": {"bar": "missed, with an error in a change of 0.41 eV, against a bar of 0.30 and 0.82 for predicting no change", "least_change_taken_as_resolved": "0.45 eV"}}}, "warnings": ["Nothing tests how far the two crystals would react in time, or whether this interface could be grown. Other faces, endings or oxygen contents can give very different values."], "substrate": {"formula": "MoP", "space_group": "P-6m2", "lattice_lengths_A": [3.229, 3.229, 3.18], "face": "(10-11)", "cells_in_the_ending": 1, "outer_planes_before_relaxing": "Mo, P at 0.4 Å, Mo at 2.1 Å, P at 2.5 Å", "on_the_relaxed_bare_face": "each element's outermost atom lies at a depth of 0.0 Å for P and 0.0 Å for Mo", "bare_work_function_eV": 4.43}, "film": {"formula": "Mo2C", "space_group": "Pbcn", "lattice_lengths_A": [4.721, 6.046, 5.207], "face": "(101)", "cells_in_the_ending": 1, "outer_planes_before_relaxing": "Mo₂C₂, Mo₂ at 0.6 Å, Mo₂C₂ at 1.9 Å, Mo₂ at 2.3 Å", "on_the_relaxed_bare_face": "each element's outermost atom lies at a depth of 0.0 Å for C and 0.2 Å for Mo", "note": "The lattice lengths are the unstrained crystal's, and the bare levels the strained film's.", "bare_work_function_eV": 4.39}, "fit": "2 cells of Mo₂C(101) on 6 of MoP(10-11), with [11-1] along [11-2-3], in 82.0 Å² and 156 atoms; the film is strained by −0.2% and −3.3% in the plane and +1.5% along its normal", "values": {"work_of_separation_J_per_m2": 4.09, "shortest_distance_across_A": 2.2, "contact_potential_eV": -0.04}, "standard_errors": {}, "definitions": {"work_of_separation_J_per_m2": "The energy to part the interface into two relaxed slabs, with the film still strained.", "shortest_distance_across_A": "The shortest distance between an atom of the substrate and one of the film.", "contact_potential_eV": "The film's work function less the substrate's, on the bare faces that join."}, "search": ["the learned potential PET-MAD, with D3's dispersion, relaxed 48 placings of 3 pairs of endings, and has a work of separation of 4.16 J/m² for this one", "MoP ends, before relaxing and in one cell of its face, in Mo, P at 0.4 Å, Mo at 2.1 Å, P at 2.5 Å", "Mo₂C ends, before relaxing and in one cell of its face, in Mo₂C₂, Mo₂ at 0.6 Å, Mo₂C₂ at 1.9 Å, Mo₂ at 2.3 Å"], "other_endings": ["in the same DFT with Mo₂C ending in Mo, Mo₂C₂ at 1.3 Å, Mo₂ at 1.7 Å, Mo₂C₂ at 3.1 Å (the cut goes through a plane of Mo₂C₂, and leaves it partly filled, with Mo), which ranks 0.24 J/m² behind: contact potential −0.38 eV and work of separation 3.97 J/m², with a bare work function of 4.05 eV for Mo₂C and C–Mo nearest across (its joined cell's furthest atom, of Mo, moved 1.12 Å)", "in the same DFT with Mo₂C ending in MoC₂, Mo₂ at 0.5 Å, Mo₂C₂ at 1.9 Å, Mo₂ at 2.3 Å (the cut goes through a plane of Mo₂C₂, and leaves it partly filled, with MoC₂), which ranks 0.43 J/m² behind: contact potential +0.06 eV and work of separation 3.81 J/m², with a bare work function of 4.50 eV for Mo₂C and C–P nearest across (its joined cell's furthest atom, of C, moved 1.06 Å)"], "bonding": "shortest distance across 2.20 Å (C–Mo, the film's atom first); contacts within 1.17 times their covalent radii and 0.7 Å of both atoms' shortest: C–Mo 6.1 per nm² at 2.20–2.47 Å, Mo–P 8.5 per nm² at 2.42–3.01 Å, Mo–Mo 14.6 per nm² at 2.59–3.09 Å", "structure": {"cell_A": [[-3.229, 8.469, 0.0], [-8.073, -4.235, 0.0], [0.0, 0.0, 38.4]], "symbols": "P Mo P Mo P Mo P Mo P Mo P Mo P Mo P Mo P Mo P Mo P Mo P Mo P Mo P Mo P Mo P Mo P Mo P Mo P Mo P Mo P Mo P Mo P Mo P Mo P Mo P Mo P Mo P Mo P Mo P Mo P Mo P Mo P Mo P Mo P Mo P Mo Mo Mo C C Mo Mo Mo Mo C C Mo Mo Mo Mo C C Mo Mo Mo Mo C C Mo Mo Mo Mo C C Mo Mo Mo Mo C C Mo Mo Mo Mo C C Mo Mo Mo Mo C C Mo Mo Mo Mo C C Mo Mo Mo Mo C C Mo Mo Mo Mo C C Mo Mo Mo Mo C C Mo Mo Mo Mo C C Mo Mo Mo Mo C C Mo Mo", "substrate_atoms": 72, "positions_from_the_learned_potential_A": [[-4.85, 5.41, 7.33], [-1.62, -0.62, 7.84], [-3.23, -1.26, 9.47], [-4.85, 5.37, 9.83], [-6.46, 4.77, 11.56], [-3.23, -1.28, 11.92], [-4.85, 6.58, 13.66], [-6.46, 4.78, 14.03], [-3.24, -0.05, 15.74], [-4.86, 6.58, 16.09], [-6.48, 5.96, 17.9], [-8.15, 4.27, 18.31], [-3.23, 1.17, 7.33], [-3.23, 3.62, 7.84], [-4.85, 2.97, 9.47], [-3.23, 1.14, 9.83], [-4.85, 0.54, 11.56], [-4.84, 2.96, 11.92], [-3.23, 2.37, 13.66], [-4.84, 0.55, 13.99], [-4.84, 4.15, 15.81], [-3.2, 2.37, 16.09], [-4.79, 1.78, 17.84], [-6.43, -0.03, 17.98], [-9.69, 1.17, 7.33], [-9.69, 3.62, 7.84], [-3.23, 7.21, 9.47], [-9.69, 1.14, 9.83], [-3.23, 4.77, 11.56], [-3.23, 7.19, 11.92], [-9.69, 2.37, 13.66], [-3.23, 4.78, 14.02], [-3.22, 8.41, 15.73], [-9.65, 2.37, 16.11], [-3.21, 5.92, 17.75], [-4.79, 4.15, 18.33], [-8.08, -3.06, 7.33], [-8.08, -0.62, 7.84], [-1.62, 2.97, 9.47], [-8.07, -3.1, 9.83], [-1.62, 0.54, 11.56], [-1.62, 2.96, 11.92], [-8.07, -1.89, 13.66], [-1.62, 0.54, 14.01], [-9.66, -0.07, 15.72], [-8.07, -1.88, 16.08], [-1.59, 1.68, 18.02], [-3.28, -0.05, 18.11], [-6.46, 1.17, 7.33], [-6.46, 3.62, 7.84], [-8.08, 2.97, 9.47], [-6.46, 1.14, 9.83], [-8.08, 0.54, 11.56], [-8.07, 2.96, 11.92], [-6.46, 2.37, 13.68], [-8.08, 0.55, 13.98], [-8.07, 4.2, 15.82], [-6.48, 2.39, 16.13], [-8.12, 1.84, 18.02], [-1.67, 4.1, 18.1], [-8.08, 5.41, 7.33], [-4.85, -0.62, 7.84], [-6.46, -1.26, 9.47], [-8.07, 5.37, 9.83], [-9.69, 4.77, 11.56], [-6.46, -1.28, 11.92], [-4.84, -1.89, 13.66], [-9.68, 4.78, 14.01], [-6.47, -0.05, 15.65], [-4.86, -1.87, 16.09], [-6.52, -2.42, 17.91], [-3.22, 8.33, 18.14], [-8.56, -1.26, 30.91], [-5.6, -2.26, 30.87], [-7.56, -3.02, 31.07], [-4.96, -0.4, 30.8], [-10.05, 3.62, 30.37], [-1.3, 0.48, 30.27], [-6.46, 0.1, 29.33], [-9.31, 1.11, 29.24], [-8.35, -0.74, 28.99], [-8.58, 2.99, 29.0], [-2.25, 2.78, 28.75], [-7.46, -2.63, 28.74], [-7.2, 2.32, 27.52], [-4.37, 1.22, 27.5], [-6.32, 0.46, 27.25], [-9.32, 5.24, 27.22], [-5.32, -1.35, 26.94], [-8.21, -0.35, 26.94], [-7.55, -2.82, 25.76], [-2.34, 2.42, 25.75], [-1.37, 0.59, 25.46], [-9.67, 0.07, 25.46], [-8.97, 1.98, 25.18], [-6.15, 0.85, 25.17], [-8.29, -0.58, 24.01], [-5.46, -1.69, 23.96], [-7.41, -2.45, 23.68], [-4.77, 0.21, 23.69], [-9.64, 4.21, 23.43], [-1.26, 1.01, 23.39], [-6.2, 0.59, 22.2], [-9.09, 1.64, 22.25], [-8.17, -0.24, 22.0], [-2.75, 1.45, 21.85], [-2.09, 3.37, 21.6], [-7.22, -2.08, 21.65], [-1.39, 0.86, 20.38], [-9.83, 3.93, 20.6], [-6.11, 0.91, 20.08], [-5.75, -2.8, 20.13], [-5.11, -0.94, 20.08], [-8.06, 0.27, 20.04], [-6.14, 5.1, 30.91], [-3.18, 4.09, 30.87], [-5.13, 3.33, 31.07], [-2.54, 5.95, 30.8], [-4.4, 1.51, 30.37], [-6.96, 2.6, 30.27], [-4.03, 6.45, 29.33], [-3.66, -1.01, 29.24], [-5.93, 5.61, 28.99], [-2.93, 0.87, 29.0], [-7.91, 4.9, 28.75], [-5.04, 3.72, 28.74], [-1.55, 0.2, 27.52], [-10.03, 3.34, 27.5], [-3.89, 6.81, 27.25], [-3.67, 3.12, 27.22], [-2.9, 5.0, 26.94], [-5.79, 6.0, 26.94], [-5.13, 3.53, 25.76], [-7.99, 4.54, 25.75], [-7.02, 2.71, 25.46], [-4.02, -2.04, 25.46], [-3.32, -0.14, 25.18], [-3.73, 7.21, 25.17], [-5.87, 5.77, 23.99], [-3.05, 4.65, 23.95], [-4.98, 3.93, 23.65], [-10.43, 2.33, 23.71], [-4.03, 2.1, 23.38], [-6.85, 3.09, 23.41], [-3.83, 7.06, 22.3], [-3.44, -0.44, 22.18], [-5.69, 6.18, 21.96], [-8.27, 3.47, 21.92], [-7.6, 5.39, 21.7], [-4.83, 4.3, 21.52], [-7.03, 2.79, 20.37], [-4.26, 1.83, 20.36], [-3.68, 7.56, 20.19], [-3.36, 3.65, 19.87], [-2.84, 5.63, 20.09], [-5.48, 6.64, 19.98]], "relaxed_positions_A": [[-4.85, 5.41, 7.33], [-1.62, -0.62, 7.84], [-3.23, -1.26, 9.47], [-4.85, 5.37, 9.83], [-6.46, 4.77, 11.56], [-3.23, -1.28, 11.92], [-4.84, 6.6, 13.67], [-6.45, 4.8, 14.03], [-3.24, -0.02, 15.75], [-4.87, 6.6, 16.1], [-6.48, 6.01, 17.89], [-8.15, 4.33, 18.32], [-3.23, 1.17, 7.33], [-3.23, 3.62, 7.84], [-4.85, 2.97, 9.47], [-3.23, 1.14, 9.83], [-4.85, 0.54, 11.56], [-4.84, 2.96, 11.92], [-3.22, 2.38, 13.67], [-4.84, 0.57, 14.0], [-4.84, 4.18, 15.81], [-3.19, 2.39, 16.1], [-4.78, 1.84, 17.86], [-6.42, 0.02, 18.01], [-9.69, 1.17, 7.33], [-9.69, 3.62, 7.84], [-3.23, 7.21, 9.47], [-9.69, 1.14, 9.83], [-3.23, 4.77, 11.56], [-3.23, 7.19, 11.92], [-9.68, 2.38, 13.67], [-3.23, 4.8, 14.03], [-3.22, 8.42, 15.74], [-9.64, 2.4, 16.13], [-3.21, 5.95, 17.76], [-4.82, 4.2, 18.33], [-8.08, -3.06, 7.33], [-8.08, -0.62, 7.84], [-1.62, 2.97, 9.47], [-8.07, -3.1, 9.83], [-1.62, 0.54, 11.56], [-1.62, 2.96, 11.92], [-8.07, -1.88, 13.66], [-1.62, 0.56, 14.02], [-9.65, -0.04, 15.74], [-8.07, -1.87, 16.09], [-1.58, 1.71, 18.0], [-3.28, 0.0, 18.15], [-6.46, 1.17, 7.33], [-6.46, 3.62, 7.84], [-8.08, 2.97, 9.47], [-6.46, 1.14, 9.83], [-8.08, 0.54, 11.56], [-8.07, 2.96, 11.92], [-6.46, 2.39, 13.68], [-8.08, 0.56, 13.99], [-8.07, 4.24, 15.82], [-6.48, 2.42, 16.14], [-8.1, 1.88, 18.03], [-1.68, 4.13, 18.14], [-8.08, 5.41, 7.33], [-4.85, -0.62, 7.84], [-6.46, -1.26, 9.47], [-8.07, 5.37, 9.83], [-9.69, 4.77, 11.56], [-6.46, -1.28, 11.92], [-4.84, -1.87, 13.67], [-9.67, 4.79, 14.02], [-6.47, -0.02, 15.66], [-4.86, -1.83, 16.11], [-6.53, -2.36, 17.93], [-3.19, 8.36, 18.18], [-8.56, -1.21, 30.94], [-5.6, -2.22, 30.9], [-7.56, -2.98, 31.1], [-4.96, -0.35, 30.83], [-10.05, 3.67, 30.4], [-1.31, 0.53, 30.3], [-6.46, 0.15, 29.36], [-9.31, 1.15, 29.27], [-8.35, -0.7, 29.02], [-8.58, 3.03, 29.03], [-2.26, 2.82, 28.78], [-7.46, -2.59, 28.76], [-7.2, 2.36, 27.54], [-4.38, 1.27, 27.53], [-6.32, 0.51, 27.28], [-9.32, 5.29, 27.25], [-5.33, -1.3, 26.97], [-8.21, -0.31, 26.96], [-7.55, -2.77, 25.79], [-2.34, 2.47, 25.78], [-1.37, 0.64, 25.49], [-9.67, 0.12, 25.49], [-8.97, 2.03, 25.21], [-6.15, 0.9, 25.2], [-8.29, -0.53, 24.04], [-5.46, -1.63, 24.01], [-7.41, -2.39, 23.71], [-4.75, 0.28, 23.72], [-9.61, 4.27, 23.48], [-1.25, 1.07, 23.42], [-6.21, 0.68, 22.23], [-9.1, 1.71, 22.28], [-8.15, -0.15, 22.04], [-2.73, 1.52, 21.88], [-2.08, 3.44, 21.67], [-7.21, -2.0, 21.66], [-1.37, 0.97, 20.38], [-9.79, 4.01, 20.61], [-6.08, 1.0, 20.11], [-5.7, -2.74, 20.17], [-5.09, -0.86, 20.11], [-8.03, 0.31, 20.03], [-6.14, 5.14, 30.94], [-3.18, 4.14, 30.9], [-5.13, 3.38, 31.1], [-2.54, 6.0, 30.83], [-4.4, 1.55, 30.4], [-6.96, 2.65, 30.3], [-4.04, 6.5, 29.36], [-3.66, -0.96, 29.27], [-5.93, 5.66, 29.02], [-2.93, 0.92, 29.03], [-7.91, 4.94, 28.78], [-5.04, 3.77, 28.76], [-1.55, 0.24, 27.54], [-10.03, 3.38, 27.53], [-3.9, 6.86, 27.28], [-3.67, 3.17, 27.25], [-2.9, 5.05, 26.97], [-5.79, 6.05, 26.96], [-5.13, 3.58, 25.79], [-7.99, 4.58, 25.78], [-7.02, 2.76, 25.49], [-4.02, -2.0, 25.49], [-3.32, -0.09, 25.21], [-3.73, 7.25, 25.2], [-5.85, 5.84, 24.03], [-3.05, 4.71, 24.0], [-4.98, 3.98, 23.67], [-10.42, 2.39, 23.73], [-4.0, 2.17, 23.41], [-6.85, 3.14, 23.43], [-3.82, 7.15, 22.32], [-3.44, -0.37, 22.2], [-5.66, 6.26, 21.99], [-8.27, 3.54, 21.95], [-7.6, 5.47, 21.78], [-4.82, 4.37, 21.54], [-7.03, 2.91, 20.4], [-4.22, 1.9, 20.39], [-3.68, 7.63, 20.22], [-3.36, 3.73, 19.91], [-2.81, 5.69, 20.13], [-5.47, 6.71, 19.99]], "largest_force_eV_per_A": 0.057}, "run_times": ["structure search with the learned potential PET-MAD and D3 (156 atoms): 394 s on 16 vCPUs (AMD EPYC).", "r²SCAN+rVV10 relaxation of a slab in our DFT code, 7 runs (72 to 156 atoms): 71 to 817 s each on 16 vCPUs (AMD EPYC, Intel Xeon).", "r²SCAN+rVV10 single point of a slab in our DFT code, 7 runs (72 to 156 atoms): 63 to 354 s each on 16 vCPUs (AMD EPYC, Intel Xeon)."]}